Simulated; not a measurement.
{"formula": "Rb3Ag3P2", "space_group": "R-3m", "property": "spin–orbit splittings at the band edges", "method": {"name": "r²SCAN with spin–orbit coupling", "program": "dft", "known_error": "In our tests on 11 semiconductors with no atom heavier than tellurium, r²SCAN's split-off energies were typically 5% under the measured ones (in Carrier and Wei, arXiv:cond-mat/0403409), while its gaps are usually too narrow, and its spin splittings have had only one test against measurement (Sakano et al., arXiv:1205.3005)."}, "notes": ["The bands, and so the gap, were made self-consistent with spin–orbit coupling, with no atom moved.", "The crystal has an inversion, which with time reversal keeps every level twofold, so no band's spins are split.", "Coordinates of k are in the reciprocal axes of the conventional cell.", "The remaining notes are on the crystal's structure and ground state.", "The gap in r²SCAN+rVV10 is typically 20 to 30% too narrow, by our tests."], "values": {"r²SCAN_gap_without_the_coupling_eV": 1.62, "r²SCAN_gap_with_the_coupling_eV": 1.59, "valence_top_at": "zone-boundary point k = (0, 0, 1.5)", "conduction_bottom_at": "zone-boundary point k = (0, 0, 1.5)", "valence_spin_splitting_meV": 0, "valence_spin_splitting_coefficient_α_eV_Å": 0, "conduction_spin_splitting_meV": 0, "conduction_spin_splitting_coefficient_α_eV_Å": 0}, "structure": {"cell": {"a": 6.054, "c": 21.081}, "sites": [["Rb", "3a", 0, 0, 0], ["Rb", "6c", 0, 0, 0.4072], ["Ag", "9d", 0.5, 0, 0.5], ["P", "6c", 0, 0, 0.2481]], "relaxed_in": "r²SCAN+rVV10", "starting_structure": "a calculated one, made by putting other elements into a structure from the Materials Project or the Crystallography Open Database and relaxing it with the learned potential PET-OMat"}, "ground_state": {"method": "r²SCAN+rVV10", "program": "dft", "energy_above_hull_meV_per_atom": 0, "magnetic_order": "none"}, "notes_on_the_results": {"notes": ["Without the coupling, neither edge is a threefold level that lies clear of the other bands, so no split-off energy is given."]}, "run_times": {"this_property": ["r²SCAN single point, 2 runs (8 atoms): 5 s (50 k-points) and 9 s (196 k-points) on 4 vCPUs (Intel Xeon).", "r²SCAN single point with band energies, 2 runs (8 atoms, 50 k-points): 6 s (bands at 12 k-points) and 21 s (bands at 48 k-points) on 4 vCPUs.", "r²SCAN+SOC single point with band energies (8 atoms, 50 k-points, with a search for the band edges over many further k-points): 8 s on 16 vCPUs (AMD EPYC).", "Together these used 4.9 vCPU-minutes."]}}